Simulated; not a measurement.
{"formula": "ZrTaCu", "space_group": "P4/nmm", "property": "electric field gradients and quadrupole couplings", "method": {"name": "r²SCAN", "program": "dft", "known_error": "In our tests on 74 crystals, 83 quadrupole couplings of various elements lay typically 10% from the measured ones, and within 25% four times in five, though small ones can be far off."}, "notes": ["The gradients are for atoms at rest. Vzz is the tensor's principal value of largest size. A coupling is the size of eQVzz/h, for the isotope's tabulated quadrupole moment Q (Stone, IAEA, INDC(NDS)-0833, 2021).", "Spin–orbit coupling is left out, which can move the gradients at and beside Ta. In our tests it moved some heavy elements' by next to nothing, and Bi's in Bi₂Se₃ by over half."], "caution": "Some of these results are doubtful; see the notes after them.", "structure": {"origin_choice": 2, "cell": {"a": 3.347, "c": 9.372}, "sites": [["Zr", "2c", 0.25, 0.25, 0.2267], ["Ta", "2c", 0.25, 0.25, 0.58], ["Cu", "2c", 0.25, 0.25, 0.9335]], "relaxed_in": "r²SCAN", "starting_structure": "a guess, made by putting other elements into a known structure and scaling its cell"}, "values": {"sites": {"Zr": {"Vzz_1e21_V_per_m2": 0.65, "asymmetry": 0.0, "isotope": "91Zr", "quadrupole_coupling_size_MHz": 2.75, "highest_NQR_line_MHz": 0.825}, "Ta": {"Vzz_1e21_V_per_m2": 17.3, "asymmetry": 0.0, "isotope": "181Ta", "quadrupole_coupling_size_MHz": 1327, "highest_NQR_line_MHz": 284}, "Cu": {"Vzz_1e21_V_per_m2": 0.42, "asymmetry": 0.0, "Vzz_axis": "along c (towards a neighbouring Zr)", "isotope": "63Cu", "quadrupole_coupling_size_MHz": 2.22, "highest_NQR_line_MHz": 1.11}}}, "ground_state": {"method": "r²SCAN", "program": "dft", "energy_above_hull_meV_per_atom": 65, "magnetic_order": "none"}, "notes_on_the_results": {"notes": ["By Löwdin's projections, Cu's d orbitals hold 9.69 electrons, and dxy + dx²−y² − (dxz + dyz)/2 − dz² is +0.03, with z along the axis of Vzz. These counts move charge from anions to cations, so they compare only between sites with like neighbours, and to about 0.03 electron. A positive imbalance makes Vzz more positive, but uneven p orbitals, which aren't counted, often outweigh it.", "At Zr and Ta, a coarser mesh of k-points may change the gradient by up to a quarter, or by 0.04 × 10²¹ V/m² where it is small."]}, "run_times": {"this_property": ["r²SCAN single point with electric field gradients (6 atoms, 3,468 k-points): 8 s on 16 vCPUs (AMD EPYC).", "r²SCAN single point with electric field gradients (6 atoms, 1,800 k-points): 20 s on 4 vCPUs (AMD EPYC).", "r²SCAN single point (6 atoms, 864 k-points): 15 s on 4 vCPUs (AMD EPYC).", "Together these used 4.5 vCPU-minutes."]}}